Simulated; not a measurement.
{"formula": "MgMnO2", "space_group": "R-3m", "property": "altermagnetism and spin splitting", "method": {"name": "r²SCAN+U (U = 1.7 eV on Mn)", "program": "dft", "known_error": "Its classing of a given order agreed with a second analysis for all 137 antiferromagnets in our tests, so it is as sure as the calculated order and structure."}, "notes": ["These values belong to the calculated collinear order, which may well not be the real one, and another order would have others.", "The remaining notes are on the crystal's structure and ground state.", "In our tests on oxides of divalent Mn or Ni, the gap in r²SCAN with a U was mostly too narrow, by up to 1.8 eV.", "r²SCAN+U can choose the wrong magnetic order, or give one to a crystal that really has none."], "caution": "The crystal's structure or ground state is in some doubt; see the notes after the results.", "values": {"is_altermagnet": false, "largest_spin_moment_within_a_sphere_μB": 4.24}, "structure": {"cell": {"a": 3.049, "c": 15.12}, "sites": [["Mg", "3a", 0, 0, 0], ["Mn", "3b", 0, 0, 0.5], ["O", "6c", 0, 0, 0.2553]], "relaxed_in": "r²SCAN+U (U = 1.7 eV on Mn)", "starting_structure": "a calculated one from the Alexandria database"}, "ground_state": {"method": "r²SCAN+U", "program": "dft", "energy_above_hull_meV_per_atom": 18, "magnetic_order": "antiferromagnetic"}, "notes_on_the_results": {"notes": ["In the calculated order, spins are opposed in 2/3 of the Mn–Mn pairs at 3.05 Å. The real crystal's pattern can be another.", "It isn't an altermagnet, since a translation takes one spin's atoms to the other's, which makes the two spins' bands the same at every k-point. None of the orders that were searched is one.", "The remaining notes are on the crystal's structure and ground state.", "A non-collinear magnetic order, of which none was calculated, is likely to be lower.", "In its magnetic order, a distortion shifts atoms by up to 0.03 Å, which is averaged out in the structure that is given."]}}